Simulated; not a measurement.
{"material": "amorphous SiO₂/largely crystalline HfO₂ with an oxide layer of W, at 3.6×10¹⁴ cations/cm²", "family": "thinner and thicker dipole layers between amorphous silica and largely crystalline hafnia", "design": {"dopant": "W", "codopant": null, "share": 50, "cations": 4}, "added_cations_1e14_per_cm2": {"W": 3.63}, "method": "Learned potentials made this structure. NEP89 quenched the two films, and PET-MAD relaxed them, and then, with every mass set to 25 u, melted the middle of the stack at 5000 K, held it at 3200 K for 4.5 ps, cooled it to 1400 K in 9 ps and then to 100 K, and relaxed it. r²SCAN at 500 eV (PAW, Γ point, dipole correction) then relaxed it for up to 12 steps, towards 0.12 eV/Å. Atoms tagged 0 stayed where the potentials put them, and those tagged 2 moved as one body. The undoped stacks' and crystalline oxides' values were calculated beforehand in the DFT code, with the same PAW files. A threshold shift is the vacuum step of a blank, which is the same stack with a layer of HfO₂, less this stack's. The blank's layer has as many cations as this one. What HSE06 adds to the blank is taken from a blank with eight. No cell was tested for whether bonds still join the silica to the hafnia.", "check_against_measurements": "At this dose the method failed its check. With La, Al and Y, mean shifts from the blank were 0.165 V off, where predicting no shift gives 0.166, though the three came out in the measured order. From the stack with no layer, which wasn't the check's zero, they were 0.05 V off. The measured values were interpolated or scaled from other doses, and the other elements and quantities are unchecked at this one. No measured shift was compared for W.", "limits": "There is no silicon channel, gate metal or fixed charge, and the layer was put at the interface by hand. The potentials have no explicit long-range electrostatics. PET-MAD's energies favour large dipoles more than r²SCAN's do, so it probably exaggerates differences between layers. The slab's free faces can set its gap. The melt's height is fixed by an assumed volume for each oxide, which the added thickness mostly repeats.", "note": "This is one small glass. Its step scatters from glass to glass by 0.6 to 1.2 V, depending on the layer, so only the mean of many is a prediction. A state's shares are as the DFT code divides it among the atoms, and another division would give other shares.", "zero_of_the_shifts": "The blank only adds HfO₂ to HfO₂, which should shift nothing, yet its vacuum step lies 0.21 ± 0.05 V from that of the stack with no layer, for an unknown cause. So the zero of these shifts is unsure by about that much, and those from the blank were mostly more negative than the measured ones. This layer's mean shift is negative from the blank and positive from the stack with no layer, so the calculation doesn't show which way it moves a threshold.", "threshold_shift_of_all_cells_V": {"mean": -0.189, "standard_error": 0.075, "cells": 126, "mean_from_the_stack_with_no_layer": 0.023}, "r2SCAN": {"vacuum_step_hafnia_less_silica_eV": -0.902, "slab_gap_eV": 2.805, "highest_filled_state_shares": {"Si": 0.0, "O": 0.96, "Hf": 0.04, "W": 0.0}, "lowest_empty_state_shares": {"Si": 0.01, "O": 0.41, "Hf": 0.02, "W": 0.56}, "threshold_shift_V": -0.922, "largest_force_left_eV_per_angstrom": 0.103, "dopants": {"W": {"effective_coordination_number": 4.28, "oxygen_bond_angstrom": 1.818, "share_of_its_oxygens_on_Si": 0.33, "share_of_its_oxygens_on_Hf": 0.44}}, "Si_O_Si_bridges": 44, "oxygens_on_one_Si": 8, "O_O_bonds": 0}, "structure_from_the_learned_potentials": {"cell_angstrom": [10.5, 10.5, 29.0], "elements": "Si O Si O O O O O O Si O O Si O O O Si O O O Si O O O Si O O O O O Si O Si Si Si Si Si Si O O O O O Si Si O O O Si O O Si O Si Si O O Si O Si O O O O Si O O O O O Si O O Hf O O O O O O O O Hf Hf O Hf O O Hf O O O O O O O O O Hf Hf Hf Hf Hf Hf Hf O Hf O O O O O Hf Hf Hf Hf O O O Hf O O O Hf O O O Hf O O O O O Hf Hf O O O O Hf O Hf O O O W O O O O O W O O O O W W O O", "tags": "0010100110000100011111110000010100001110001101101101011001100100011011102112212211121121212121122212121112211112112122112222112222121221121212211111111111111111", "positions_angstrom": [[4.132, 8.754, 6.019], [2.688, 8.373, 5.318], [9.77, 9.27, 12.087], [7.721, 10.191, 6.381], [8.407, 8.401, 12.158], [3.812, 10.216, 6.627], [1.936, 1.716, 6.138], [1.718, 2.034, 10.683], [5.456, 9.159, 11.011], [5.612, 3.394, 6.731], [0.353, 2.418, 8.228], [10.269, 0.332, 6.734], [8.254, 7.881, 8.555], [9.429, 2.721, 10.42], [8.756, 3.938, 7.99], [3.432, 5.638, 8.438], [9.342, 2.672, 8.821], [3.689, 0.334, 10.639], [4.648, 5.047, 13.474], [6.614, 3.222, 10.959], [4.03, 8.4, 11.374], [4.128, 2.873, 10.258], [6.401, 3.149, 13.673], [1.329, 6.281, 9.995], [0.407, 1.832, 6.689], [3.043, 1.366, 8.407], [9.001, 9.326, 8.538], [4.945, 4.82, 6.308], [0.233, 7.231, 5.639], [0.435, 8.34, 11.473], [9.237, 6.753, 6.078], [3.255, 7.998, 10.0], [8.638, 3.799, 6.363], [2.546, 6.866, 9.062], [3.883, 5.871, 6.883], [1.753, 7.31, 6.165], [0.613, 6.703, 11.382], [6.736, 2.348, 12.36], [5.955, 1.074, 9.622], [9.83, 2.774, 5.862], [2.514, 5.866, 5.987], [5.71, 3.415, 8.336], [3.156, 3.772, 15.158], [1.818, 2.422, 12.265], [7.04, 8.724, 6.161], [4.517, 6.977, 11.923], [10.038, 9.626, 13.702], [8.46, 1.379, 8.343], [5.661, 2.701, 9.757], [9.775, 0.183, 11.328], [4.424, 7.41, 6.907], [8.178, 6.917, 11.489], [5.634, 8.903, 5.357], [5.528, 6.283, 12.931], [9.587, 1.761, 11.723], [9.16, 6.843, 7.7], [8.917, 5.226, 5.65], [3.089, 1.669, 9.952], [7.84, 7.231, 9.947], [3.354, 1.25, 6.839], [6.888, 8.104, 7.683], [9.595, 6.108, 11.531], [7.098, 3.296, 6.066], [4.581, 2.198, 6.327], [8.854, 0.055, 7.493], [10.393, 7.208, 15.249], [8.24, 1.833, 12.564], [1.863, 7.658, 7.784], [6.989, 6.096, 12.214], [3.26, 9.164, 12.625], [5.297, 0.249, 10.868], [8.114, 7.74, 5.415], [9.185, 1.47, 23.628], [1.329, 3.271, 16.267], [7.527, 5.014, 20.063], [6.376, 1.467, 23.678], [9.186, 4.972, 23.626], [4.722, 10.194, 14.703], [1.446, 3.218, 21.867], [3.942, 8.468, 23.629], [6.915, 6.804, 17.998], [9.898, 9.532, 16.749], [3.554, 8.569, 18.363], [10.48, 10.216, 23.255], [2.526, 6.991, 17.77], [4.012, 1.225, 17.208], [3.936, 1.474, 23.624], [2.255, 8.644, 19.976], [7.814, 1.469, 22.155], [4.971, 10.2, 18.117], [3.978, 6.717, 21.67], [5.04, 2.21, 18.883], [9.192, 8.47, 23.629], [5.328, 2.105, 16.116], [7.722, 10.147, 18.017], [3.934, 4.972, 23.63], [6.375, 4.968, 23.68], [3.971, 3.225, 21.669], [9.071, 1.226, 17.61], [5.23, 6.718, 23.255], [5.188, 3.738, 15.064], [2.565, 4.97, 22.153], [3.477, 3.354, 19.532], [1.148, 6.079, 18.723], [6.042, 6.439, 19.803], [6.696, 3.219, 21.866], [10.483, 6.719, 23.251], [7.272, 1.372, 20.086], [0.72, 4.612, 17.546], [10.216, 0.775, 19.08], [2.513, 1.543, 20.071], [9.222, 3.217, 21.672], [6.775, 3.219, 19.387], [1.405, 10.483, 19.601], [7.813, 4.969, 22.155], [6.369, 10.1, 19.557], [9.225, 10.217, 21.671], [1.127, 4.969, 23.676], [6.067, 5.24, 16.075], [8.473, 8.198, 18.058], [1.126, 1.468, 23.682], [6.383, 8.47, 23.681], [6.7, 10.218, 21.863], [5.226, 3.219, 23.253], [5.9, 7.204, 14.254], [7.592, 8.448, 19.948], [6.701, 6.72, 21.868], [5.233, 10.217, 23.253], [1.45, 10.219, 21.867], [3.976, 10.215, 21.672], [10.094, 7.326, 18.626], [9.226, 6.72, 21.669], [10.372, 1.947, 16.322], [2.569, 8.47, 22.155], [2.562, 1.469, 22.156], [7.957, 2.816, 17.907], [2.315, 4.944, 19.987], [1.452, 6.72, 21.861], [2.969, 6.518, 14.871], [10.476, 3.217, 23.255], [5.071, 4.738, 19.358], [7.818, 8.469, 22.156], [1.133, 8.467, 23.678], [5.073, 8.225, 19.646], [0.272, 2.242, 12.724], [2.375, 5.204, 13.941], [2.662, 1.06, 15.55], [2.461, 3.84, 12.504], [1.525, 6.282, 12.632], [5.777, 1.032, 12.2], [2.426, 10.236, 17.907], [6.221, 7.064, 16.067], [1.953, 9.104, 15.05], [0.877, 4.595, 14.739], [4.845, 7.922, 16.716], [2.759, 1.282, 12.992], [3.123, 10.383, 14.161], [0.161, 8.879, 15.254], [7.782, 7.979, 16.047], [2.762, 2.797, 17.71]]}, "structure_after_r2SCAN": {"cell_angstrom": [10.5, 10.5, 29.0], "elements": "Si O Si O O O O O O Si O O Si O O O Si O O O Si O O O Si O O O O O Si O Si Si Si Si Si Si O O O O O Si Si O O O Si O O Si O Si Si O O Si O Si O O O O Si O O O O O Si O O Hf O O O O O O O O Hf Hf O Hf O O Hf O O O O O O O O O Hf Hf Hf Hf Hf Hf Hf O Hf O O O O O Hf Hf Hf Hf O O O Hf O O O Hf O O O Hf O O O O O Hf Hf O O O O Hf O Hf O O O W O O O O O W O O O O W W O O", "tags": "0010100110000100011111110000010100001110001101101101011001100100011011102112212211121121212121122212121112211112112122112222112222121221121212211111111111111111", "positions_angstrom": [[4.132, 8.754, 6.019], [2.688, 8.373, 5.318], [9.83, 9.263, 12.093], [7.721, 10.191, 6.381], [8.466, 8.395, 12.17], [3.812, 10.216, 6.627], [1.936, 1.716, 6.138], [1.769, 2.035, 10.751], [5.485, 9.117, 10.943], [5.612, 3.394, 6.731], [0.353, 2.418, 8.228], [10.269, 0.332, 6.734], [8.254, 7.881, 8.555], [9.45, 2.708, 10.42], [8.756, 3.938, 7.99], [3.432, 5.638, 8.438], [9.342, 2.672, 8.821], [3.708, 0.322, 10.626], [4.749, 5.035, 13.576], [6.631, 3.186, 10.964], [4.096, 8.328, 11.368], [4.15, 2.864, 10.263], [6.331, 3.0, 13.701], [1.349, 6.272, 10.01], [0.407, 1.832, 6.689], [3.043, 1.366, 8.407], [9.001, 9.326, 8.538], [4.945, 4.82, 6.308], [0.233, 7.231, 5.639], [0.491, 8.314, 11.499], [9.237, 6.753, 6.078], [3.318, 7.937, 9.998], [8.638, 3.799, 6.363], [2.546, 6.866, 9.062], [3.883, 5.871, 6.883], [1.753, 7.31, 6.165], [0.659, 6.677, 11.415], [6.746, 2.291, 12.355], [5.95, 1.059, 9.562], [9.83, 2.774, 5.862], [2.514, 5.866, 5.987], [5.71, 3.415, 8.336], [3.238, 3.843, 15.357], [1.855, 2.347, 12.354], [7.04, 8.724, 6.161], [4.623, 6.949, 11.985], [10.143, 9.644, 13.685], [8.46, 1.379, 8.343], [5.676, 2.684, 9.751], [9.796, 0.168, 11.315], [4.424, 7.41, 6.907], [8.226, 6.912, 11.505], [5.634, 8.903, 5.357], [5.621, 6.267, 13.017], [9.611, 1.746, 11.724], [9.16, 6.843, 7.7], [8.917, 5.226, 5.65], [3.105, 1.665, 9.96], [7.878, 7.232, 9.961], [3.354, 1.25, 6.839], [6.888, 8.104, 7.683], [9.638, 6.096, 11.55], [7.098, 3.296, 6.066], [4.581, 2.198, 6.327], [8.854, 0.055, 7.493], [10.478, 7.242, 15.272], [8.268, 1.833, 12.573], [1.863, 7.658, 7.784], [7.064, 6.08, 12.258], [3.262, 9.076, 12.558], [5.317, 0.205, 10.803], [8.114, 7.74, 5.415], [9.403, 1.334, 23.786], [1.465, 3.571, 16.616], [7.745, 4.894, 20.216], [6.594, 1.332, 23.836], [9.404, 4.837, 23.784], [5.01, 10.023, 14.335], [1.664, 3.083, 22.024], [4.16, 8.333, 23.787], [7.116, 6.713, 18.112], [10.062, 9.655, 16.696], [3.829, 8.499, 18.494], [10.698, 10.081, 23.413], [2.886, 6.847, 17.99], [4.184, 1.18, 17.408], [4.154, 1.339, 23.782], [2.434, 8.429, 20.103], [8.032, 1.334, 22.313], [5.209, 10.167, 18.289], [4.195, 6.582, 21.827], [5.231, 2.152, 19.051], [9.41, 8.335, 23.787], [5.444, 2.111, 16.281], [7.975, 10.034, 18.194], [4.151, 4.837, 23.788], [6.593, 4.832, 23.837], [4.189, 3.09, 21.827], [9.353, 1.14, 17.7], [5.448, 6.584, 23.413], [5.253, 3.689, 15.158], [2.783, 4.835, 22.311], [3.672, 3.271, 19.71], [1.469, 6.29, 19.14], [6.285, 6.328, 19.94], [6.914, 3.084, 22.024], [10.701, 6.584, 23.408], [7.456, 1.252, 20.26], [0.886, 4.852, 17.935], [10.45, 0.688, 19.197], [2.709, 1.401, 20.219], [9.44, 3.082, 21.83], [6.984, 3.096, 19.551], [1.591, 10.334, 19.763], [8.031, 4.834, 22.313], [6.617, 9.978, 19.714], [9.443, 10.082, 21.829], [1.345, 4.834, 23.834], [6.208, 5.176, 16.147], [8.684, 8.124, 18.179], [1.344, 1.333, 23.84], [6.6, 8.335, 23.838], [6.918, 10.083, 22.021], [5.444, 3.084, 23.411], [6.049, 7.159, 14.351], [7.819, 8.298, 20.094], [6.919, 6.585, 22.026], [5.451, 10.082, 23.411], [1.668, 10.084, 22.025], [4.194, 10.08, 21.83], [10.432, 7.572, 18.77], [9.444, 6.585, 21.827], [10.682, 2.105, 16.6], [2.787, 8.335, 22.313], [2.78, 1.334, 22.314], [8.152, 2.653, 18.072], [2.57, 4.874, 20.19], [1.67, 6.586, 22.019], [3.061, 6.563, 14.866], [10.694, 3.082, 23.413], [5.286, 4.648, 19.533], [8.036, 8.334, 22.314], [1.351, 8.332, 23.836], [5.301, 8.133, 19.801], [0.286, 2.208, 12.741], [2.43, 5.202, 14.034], [3.132, 0.763, 15.661], [2.519, 3.738, 12.7], [1.567, 6.196, 12.655], [5.835, 0.962, 12.128], [2.641, 10.131, 18.092], [6.42, 6.997, 16.158], [2.087, 9.034, 15.036], [0.962, 4.708, 14.944], [5.073, 7.907, 16.821], [2.746, 1.179, 13.086], [3.343, 10.258, 14.134], [0.295, 8.901, 15.228], [7.99, 7.889, 16.161], [2.924, 2.78, 17.881]]}, "run_times": ["melt and quench of 2 cells with the learned potential PET-MAD, 64 runs (160 atoms): 2,167 to 4,503 s each on 4 vCPUs (AMD EPYC, Intel Xeon).", "r²SCAN relaxation, 128 runs (160 atoms): 120 to 863 s each on 16 vCPUs (AMD EPYC, Intel Xeon).", "HSE06 single point, 4 runs (160 atoms): 440 to 1,287 s each on 16 vCPUs (AMD EPYC, Intel Xeon)."]}